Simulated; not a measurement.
{"formula": "HgBeS2", "space_group": "Pna2_1", "property": "point defect", "of": {"defect": "La on Hg's site"}, "method": {"name": "HSE06 supercell at one k-point, with the atoms held where r²SCAN left them after a search in PBEsol, and corrected for its size", "program": "VASP 6.6.1, with our DFT code for the band gap and the permittivities, and pydefect 0.10.1 for the correction"}, "notes": ["Charges from +1 to −1 were calculated, in a supercell of 64 atoms whose images lie 11.8 Å apart. There, at one mean-value k-point, away from Γ, VASP relaxed twelve defect structures with PBEsol, and then, with r²SCAN, the best at each charge that the defect held. A relaxation stops, often at its first step in the second functional, once it is predicted to gain under 4 meV more in the first or 8 meV in the second, and that gain is counted. One that runs out of steps may have up to 50 meV left. The size correction (after Kumagai and Oba) uses a static permittivity of 12.7 to 13.5 by axis.", "Where La has a partly filled d or f shell, its levels are less sure, since its structures and spins come from semilocal functionals, and a hybrid too can misplace such a shell.", "This La has its usual valence at a charge of +1, so at −1 the last electrons may be trapped on the host's atoms beside it. Only the nearest neighbours are listed, so longer bonds may be left out.", "The remaining notes are on the crystal's structure and ground state.", "The gap in r²SCAN is typically 20 to 30% too narrow, by our tests."], "caution": "Some of these results are doubtful; see the notes after them.", "values": {"host_band_gap_eV": 2.58, "stable_charges": [1, -1], "transition_levels": [{"charges": "+1/-1", "above_valence_band_eV": 2.42, "below_conduction_band_eV": 0.16}]}, "structure": {"cell": {"a": 6.446, "b": 7.65, "c": 6.249}, "sites": [["Hg", "4a", 0.0867, 0.1249, 0], ["Be", "4a", 0.0701, 0.6254, 0.0065], ["S", "4a", 0.0507, 0.5936, 0.6683], ["S", "4a", 0.1122, 0.1553, 0.5956]], "relaxed_in": "r²SCAN", "starting_structure": "a calculated one from the Alexandria database"}, "ground_state": {"method": "r²SCAN", "program": "our DFT code", "energy_above_hull_meV_per_atom": 44, "magnetic_order": "none"}, "notes_on_the_results": {"notes": ["VASP then ran HSE06 on four of the defect's structures and on the perfect cell, with the atoms held. Those are the states that were stable in r²SCAN or might become so, with any other spin that lay lowest in PBEsol but that neither of the two could hold, and the hybrid hasn't tested any other charge. The valence-band top is the perfect cell's highest level, moved by r²SCAN's step from its k-point to the true top, and the gap of 2.6 eV is HSE06's by our DFT code. These values leave out spin–orbit coupling, which hardly changes the ground state's gap.", "As the Fermi level rises through the gap, the defect's charge goes from +1 to −1. (+1/−1) lies 2.42 eV above the valence-band top and 0.16 eV below the conduction-band bottom. It takes more than one electron at once (negative U), and there the charge 0 lies 0.14 eV higher by a hydrogen-like estimate.", "Counting from the valence-band top, the study from r²SCAN's energies, in the same gap, has (+1/−1) at 2.31 eV.", "At a charge of +1, it has 5 S at 2.74 to 3.26 Å, where Hg had 4 S at 2.54 to 2.57 Å, and lies 0.3 Å off the site. At a charge of −1, it has 5 S at 2.70 to 3.06 Å, 1 Hg at 2.95 Å and 2 Be at 3.20 to 3.28 Å, where Hg had 4 S at 2.54 to 2.57 Å (of which 1 S is now 3.89 Å away), and lies 1.6 Å off the site, and one Hg atom has moved 0.7 Å away from the defect's site.", "HSE06 often makes so wide a gap too narrow, by a few tenths of an eV or, in the widest, by over 2 eV, so levels may lie further from one edge or both than is given, and one just inside the true gap may be missed."], "on_the_method": {"known_error": "Twenty donors' levels were 0.13 eV from measured ones on average, but the eight deeper than 0.1 eV were 0.3 off and the worst 1.2."}}, "run_times": {"this_property": ["Our DFT code, r²SCAN single point (16 atoms, 36 k-points): 13 s on 4 vCPUs (AMD EPYC).", "Our DFT code, HSE06 single point (16 atoms, 36 k-points): 59 s on 16 vCPUs (AMD EPYC).", "Our DFT code, r²SCAN single point with band energies (16 atoms, 64 k-points, bands at 4 k-points): 16 s on 4 vCPUs (AMD EPYC).", "Our DFT code, r²SCAN DFPT Γ-point phonons, permittivity and Born charges with their ground state (16 atoms, 54 k-points, further k-points of its own for the field's response): 54 s on 16 vCPUs (AMD EPYC).", "pydefect, finite-size charge corrections, 21 runs: 2 to 4 s each on 4 vCPUs (AMD EPYC), summing to 47 s.", "Its runs, timed or not, include those on the perfect crystal, and the semilocal search for the defect's structures."]}}